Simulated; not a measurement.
{"formula": "Li4Ni2(HPO4)3(PO4)", "space_group": "P1", "property": "magnetic ground state among collinear orders", "method": {"name": "r²SCAN+U (U = 2.4 eV on Ni)", "program": "dft", "known_error": "On oxides and halides with a U in our tests, it told rightly whether a magnet has a net moment or is an antiferromagnet in 158 of 184, missed measured ordered moments by 0.3 μB on average, and gave an order to 10 of 11 that really have none. Its competing phases and elements may have used any of our builds. Put on one zero, their energies agreed within 0.13 meV per atom in nine of ten, but about one magnetic run in fifty ended in another state."}, "notes": ["The moments are spins alone, and a site's is that within a sphere whose radius is about 0.4 of its atom's shortest bond.", "A label such as Ni1 counts that element's sites, in the structure's order.", "In our tests on oxides of divalent Mn or Ni, the gap in r²SCAN with a U was mostly too narrow, by up to 1.8 eV."], "caution": "Some of these results are doubtful; see the notes after them.", "structure": {"cell": {"a": 4.876, "b": 7.432, "c": 8.025, "alpha": 90.96, "beta": 91.69, "gamma": 101.6}, "sites": [["Li", "1a", 0, 0, 0], ["Li", "1a", 0.2308, 0.319, 0.747], ["Li", "1a", 0.4846, 0.4704, 0.2207], ["Li", "1a", 0.7598, 0.8433, 0.5262], ["Ni", "1a", 0.1181, 0.1572, 0.3732], ["Ni", "1a", 0.6243, 0.6565, 0.8748], ["H", "1a", 0.0734, 0.6342, 0.4701], ["H", "1a", 0.1613, 0.6721, 0.2314], ["H", "1a", 0.584, 0.1396, 0.8602], ["P", "1a", 0.2555, 0.9128, 0.7196], ["P", "1a", 0.5009, 0.9063, 0.2025], ["P", "1a", 0.7355, 0.4098, 0.5429], ["P", "1a", 0.9892, 0.3939, 0.0237], ["O", "1a", 0.0165, 0.82, 0.8241], ["O", "1a", 0.0774, 0.3572, 0.2036], ["O", "1a", 0.1573, 0.9579, 0.5463], ["O", "1a", 0.2379, 0.4953, 0.9292], ["O", "1a", 0.2753, 0.0191, 0.1823], ["O", "1a", 0.3518, 0.7095, 0.2764], ["O", "1a", 0.3822, 0.1019, 0.8105], ["O", "1a", 0.4797, 0.7944, 0.6981], ["O", "1a", 0.5033, 0.3291, 0.4182], ["O", "1a", 0.6193, 0.4552, 0.7098], ["O", "1a", 0.6187, 0.861, 0.0359], ["O", "1a", 0.7302, 0.9809, 0.3304], ["O", "1a", 0.7753, 0.5234, 0.0504], ["O", "1a", 0.8704, 0.6064, 0.4649], ["O", "1a", 0.8652, 0.2143, 0.9311], ["O", "1a", 0.9664, 0.3014, 0.5611]], "relaxed_in": "r²SCAN+U (U = 2.4 eV on Ni)", "starting_structure": "a calculated one from the Alexandria database"}, "values": {"magnetic_order": "antiferromagnetic", "kind_of_order_is_decided_in_this_method": true, "net_moment_μB_per_formula_unit": 0.0, "site_moments_μB": {"Ni1": [1.73, -1.73], "Ni2": [1.39, -1.39], "O1": [0.03, -0.03], "O2": [0.07, -0.07], "O4": [0.03, -0.03], "O8": [0.05, -0.05], "O9": [0.03, -0.03], "O13": [0.11, -0.11]}, "list_of_orders": [{"order": "the ground state's order (spins opposed in all of the Ni1–Ni1 pairs at 4.88 Å, all of the Ni1–Ni2 pairs at 5.57 Å and all at 5.59 Å)", "energy_meV_per_magnetic_atom": -1.3}, {"order": "spins opposed in all of the Ni1–Ni1 pairs at 4.88 Å, all of the Ni1–Ni2 pairs at 5.57 Å and none at 5.59 Å", "energy_meV_per_magnetic_atom": -1.0}, {"order": "spins opposed in none of the Ni1–Ni1 pairs at 4.88 Å, none of the Ni1–Ni2 pairs at 5.57 Å and all at 5.59 Å", "energy_meV_per_magnetic_atom": -0.7}, {"order": "parallel spins", "energy_meV_per_magnetic_atom": 0}]}, "ground_state": {"method": "r²SCAN+U", "program": "dft", "energy_above_hull_meV_per_atom": 47}, "notes_on_the_results": {"notes": ["By their coarse meshes of k-points, the list's energies can be several meV off.", "Spins are opposed in all of the Ni1–Ni1 pairs at 4.88 Å and in all of the Ni2–Ni2 pairs at 4.88 Å. The spins form alternating (110) layers, 3.7 Å apart.", "This is the lowest state found from 18 collinear starts. The list's distances and energies, per Ni, are from rougher runs with fewer k-points, on the structure relaxed from parallel spins. With the full k-points, and relaxed only where that promised a gain, this state lies 1.3 meV per Ni below parallel spins. Relaxing this order promised next to no gain, so its structure is the one to which the parallel start relaxed. The list leaves out further states, from −0.4 up.", "The electrons with a U may settle in several states, and this is the lowest that a search found in this cell."]}}